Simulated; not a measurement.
{"formula": "TlNbO3", "space_group": "R-3", "property": "orbital make-up of the electronic states", "method": {"name": "r²SCAN+rVV10, with Löwdin's projections of the states", "program": "our DFT code", "known_error": "In our tests on 61 crystals, our DFT code and VASP agreed within 0.05 eV on a centre and 1 point on a share nine times in ten, but another choice of orbitals often changes a share by 10 to 60% of itself, and typically moves a centre by 0.1 eV, or by 0.3 for an early metal's d and 0.7 for a metal's p."}, "notes": ["Our DFT code projects the states on free atoms' orbitals, made orthogonal by Löwdin's method, and our own script averages over energy, so counts and shares are approximate.", "A shell's centre is the mean energy of the middle 80% of its filled states, over all its element's atoms, and its marks are the means around their 10% and 90% points. Its count includes its share of the bonds, so a formally empty shell has one too.", "What a shell has below the lowest energy that is counted, as in the 2s bands of N, O and F, is left out, so its count can be short.", "Energies are from the valence-band top, and states are counted down to −12 eV, or −17 for Tl 6s. A shell may have gaps between its marks, so its centre is a mean and needn't be a level. Weight in a distant band can pull a mark far out, and the centre too.", "The shares of the highest filled and the lowest empty state are means over any states that are degenerate with them. Those within 0.3 eV can differ, since a flatter band nearby can outweigh that state.", "The rest of the states lies in shells that aren't named, such as most elements' outer s, or in no orbital, as between the atoms. Most metals' empty p shells aren't projected on, so their neighbours' counts and shares take in part of that weight.", "These states are calculated without spin–orbit coupling, which would split Tl 6p.", "The remaining notes are on the crystal's structure and ground state.", "The gap in r²SCAN+rVV10 is typically 20 to 30% too narrow, by our tests.", "With spin–orbit coupling a gap in r²SCAN+rVV10 is usually too narrow, so it needn't be nearer the real one than the gap without."], "structure": {"cell": {"a": 5.378, "c": 19.835}, "sites": [["Tl", "6c", 0, 0, 0.1294], ["Nb", "6c", 0, 0, 0.3428], ["O", "18f", 0.0044, 0.3987, 0.9435]], "relaxed_in": "r²SCAN+rVV10", "starting_structure": "a calculated one from the Alexandria database"}, "values": {"filled_shells": {"Tl 6s": {"electrons_per_atom": 1.7, "centre_eV": -3.49, "lower_mark_eV": -6.3, "upper_mark_eV": -0.8}, "Tl 6p": {"electrons_per_atom": 0.6, "centre_eV": -3.68, "lower_mark_eV": -6.0, "upper_mark_eV": -1.4}, "Nb 4d": {"electrons_per_atom": 2.5, "centre_eV": -4.63, "lower_mark_eV": -6.0, "upper_mark_eV": -2.7}, "O 2p": {"electrons_per_atom": 4.8, "centre_eV": -3.31, "lower_mark_eV": -5.5, "upper_mark_eV": -1.7}}, "shares_within_0.3_eV_of_the_valence_band_top_percent": {"Tl 6s": 50, "O 2p": 43, "Nb 4d": 2, "Tl 6p": 2, "the rest": 2}, "shares_within_0.3_eV_of_the_conduction_band_bottom_percent": {"Nb 4d": 49, "Tl 6p": 36, "O 2p": 9, "Tl 6s": 1, "the rest": 5}, "shares_of_the_highest_filled_state_percent": {"Tl 6s": 51, "O 2p": 44, "Nb 4d": 2, "Tl 6p": 1, "the rest": 2}, "shares_of_the_lowest_empty_state_percent": {"Tl 6p": 53, "Nb 4d": 33, "O 2p": 7, "the rest": 6}}, "ground_state": {"method": "r²SCAN+rVV10", "program": "our DFT code", "energy_above_hull_meV_per_atom": 18, "magnetic_order": "none"}, "notes_on_the_results": {"notes": ["The remaining notes are on the crystal's structure and ground state.", "The crystal lies 18 meV per atom above another structure of this formula, one from the Materials Project in space group P1."]}, "run_times": {"this_property": ["Our DFT code, r²SCAN+rVV10 single point with density of states (10 atoms, 6×6×6 k-mesh, 12×12×12 k-mesh for the density of states): 35 s on 16 vCPUs (Intel Xeon)."]}}